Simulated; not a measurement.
{"formula": "MgAg", "space_group": "Pm-3m", "property": "the elastic constants, and the bulk, shear and Young's moduli", "method": {"name": "small strains, starting from the crystal as relaxed in rVV10", "program": "VASP 6.6.1", "run_in": "rVV10", "as_run": ["VASP strained the relaxed crystal, in rVV10."], "in_general": "The cell is strained slightly along each independent direction, its atoms are relaxed, and the elastic constants are read from the stresses, in the ground state's own method and magnetic order. The moduli are Hill's means for a dense polycrystal at 0 K. They say how a perfect crystal gives at first, and nothing of when it yields or breaks. Our DFT code, VASP or ABINIT gives the forces and stresses, and our own scripts fit the constants to them. Outside our DFT code they also relax the atoms, and they correct VASP's stress for its cutoff."}, "notes": ["VASP strained the relaxed crystal, in rVV10."], "caution": "Some of these results are doubtful; see the notes after them.", "values": {"bulk_modulus_in_GPa": 66, "shear_modulus_in_GPa": 28, "Young's_modulus_in_GPa": 73}, "structure": {"cell": {"a": 3.338}, "sites": [["Mg", "1a", 0, 0, 0], ["Ag", "1b", 0.5, 0.5, 0.5]], "relaxed_in": "rVV10", "starting_structure": "a measured one from the Crystallography Open Database"}, "notes_on_the_results": {"notes": ["Elastic constants in GPa (atoms relaxed under strains of about 2%): C₁₁ = 83.0, C₁₂ = 57.2, C₄₄ = 45.7.", "A polycrystal, by Hill's mean: bulk modulus 65.8 GPa, shear modulus 27.7 GPa, Young's modulus 72.8 GPa, Poisson's ratio 0.32. The crystal is so anisotropic that the mean is only a rough guide, since Reuss's and Voigt's bounds put the shear modulus between 22.7 and 32.6 GPa."]}, "run_times": {"this_calculation": ["The learned potential PET-OMat, finite-difference Hessian to precondition DFT's relaxation, 2 runs (2 atoms): 1 s each on 4 vCPUs (Intel Xeon).", "VASP, rVV10 relaxation in a fixed cell for the elastic constants, 2 runs (2 atoms, 24×24×24 k-mesh, 1 step): 3.3 to 4.3 min each on 16 vCPUs (AMD EPYC).", "Together these used 2.0 vCPU-hours."]}}